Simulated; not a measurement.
{"formula": "CaScIn4O8", "space_group": "R3m", "property": "electric field gradients and quadrupole couplings", "method": {"name": "r²SCAN", "program": "dft", "known_error": "In our tests on 74 crystals, 83 quadrupole couplings of various elements lay typically 10% from the measured ones, and within 25% four times in five, though small ones can be far off."}, "notes": ["The gradients are for atoms at rest. Vzz is the tensor's principal value of largest size. A coupling is the size of eQVzz/h, for the isotope's tabulated quadrupole moment Q (Stone, IAEA, INDC(NDS)-0833, 2021). A site's number counts its element's sites in the structure's order.", "Spin–orbit coupling is left out, which can move the gradients at and beside In. In our tests it moved some heavy elements' by next to nothing, and Bi's in Bi₂Se₃ by over half."], "caution": "Some of these results are doubtful; see the notes after them.", "values": {"sites": {"Ca": {"Vzz_1e21_V_per_m2": 0.48, "asymmetry": 0.0, "isotope": "43Ca", "quadrupole_coupling_size_MHz": 0.47, "highest_NQR_line_MHz": 0.101}, "Sc": {"Vzz_1e21_V_per_m2": -2.06, "asymmetry": 0.0, "isotope": "45Sc", "quadrupole_coupling_size_MHz": 11.0, "highest_NQR_line_MHz": 2.35}, "In1": {"Vzz_1e21_V_per_m2": 0.04, "asymmetry": 0.0, "Vzz_axis": "along c (towards a neighbouring O)", "isotope": "115In", "quadrupole_coupling_size_MHz": 0.748, "highest_NQR_line_MHz": 0.125}, "In2": {"Vzz_1e21_V_per_m2": -5.54, "asymmetry": 0.28, "Vzz_axis": "at 46° to its shortest bond (to O)", "isotope": "115In", "quadrupole_coupling_size_MHz": 103, "highest_NQR_line_MHz": 17.1}, "O1": {"Vzz_1e21_V_per_m2": -3.84, "asymmetry": 0.0, "isotope": "17O", "quadrupole_coupling_size_MHz": 2.38, "highest_NQR_line_MHz": 0.713}, "O2": {"Vzz_1e21_V_per_m2": 2.89, "asymmetry": 0.0, "isotope": "17O", "quadrupole_coupling_size_MHz": 1.79, "highest_NQR_line_MHz": 0.536}, "O3": {"Vzz_1e21_V_per_m2": 4.2, "asymmetry": 0.94, "isotope": "17O", "quadrupole_coupling_size_MHz": 2.6, "highest_NQR_line_MHz": 0.694}, "O4": {"Vzz_1e21_V_per_m2": -3.77, "asymmetry": 0.75, "isotope": "17O", "quadrupole_coupling_size_MHz": 2.34, "highest_NQR_line_MHz": 0.644}}}, "structure": {"cell": {"a": 6.549, "c": 15.896}, "sites": [["Ca", "3a", 0, 0, 0], ["Sc", "3a", 0, 0, 0.3722], ["In", "3a", 0, 0, 0.7507], ["In", "9b", 0.1656, 0.8344, 0.2089], ["O", "3a", 0, 0, 0.1404], ["O", "3a", 0, 0, 0.6135], ["O", "9b", 0.1501, 0.8499, 0.4608], ["O", "9b", 0.188, 0.812, 0.9573]], "relaxed_in": "r²SCAN", "starting_structure": "a calculated one from the Alexandria database"}, "ground_state": {"method": "r²SCAN", "program": "dft", "energy_above_hull_meV_per_atom": 91, "magnetic_order": "none"}, "notes_on_the_results": {"notes": ["By Löwdin's projections, In1's p orbital along the axis of Vzz holds 0.36 electrons, and the two across it 0.35 each on average; In2's p orbital along the axis of Vzz holds 0.42 electrons, and the two across it 0.40 each on average. These counts move charge from anions to cations, so they compare only between sites with like neighbours, and to about 0.03 electron. In our tests an imbalance of under 0.2 electron followed the gradient poorly.", "At Ca, Sc, O1, O2, O3 and O4, a coarser mesh of k-points may change the gradient by up to a quarter, or by 0.04 × 10²¹ V/m² where it is small.", "Where the asymmetry is near 1, Vzz's sign and axis say little.", "The remaining notes are on the crystal's structure and ground state.", "The ground state's Fermi level lies about 2.0 eV above a gap of about 1.7 eV, with 1 electron between them for every 14 atoms, and about 0.4 eV below a gap of about 0.6 eV, with 1 hole between them for every 14 atoms."]}, "run_times": {"this_property": ["r²SCAN single point with electric field gradients (14 atoms, 1,024 k-points): 16 s on 16 vCPUs (AMD EPYC).", "r²SCAN single point with electric field gradients (14 atoms, 8×8×8 k-mesh): 37 s on 4 vCPUs (AMD EPYC).", "r²SCAN single point (14 atoms, 8×8×8 k-mesh): 45 s on 4 vCPUs (AMD EPYC).", "Together these used 9.7 vCPU-minutes."]}}